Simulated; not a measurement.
{"formula": "Sc5AlSn3", "space_group": "P6_3/mcm", "property": "magnetic moments under pressure", "method": {"name": "r²SCAN, from cells of slightly less and more volume with the shape and atoms relaxed, at 0 K", "program": "dft", "known_error": "In our tests of r²SCAN on three strongly magnetic metals, the net moment's fall with pressure was within 12% of the measured one in two of them, but three times too small in YFe₂, and in 29 crystals whose d ln m/d ln V was 1 or more, another meta-GGA found no magnetic order in half, and typically differed by a factor of two in the rest."}, "notes": ["The values leave out spin–orbit coupling."], "caution": "The crystal's structure or ground state is in some doubt; see the notes after the results.", "values": {"log_moment_slope_with_log_volume": 2.65, "hydrostatic_bulk_modulus_GPa": 76.4}, "structure": {"cell": {"a": 8.675, "c": 6.093}, "sites": [["Sc", "4d", "1/3", "2/3", 0], ["Sc", "6g", 0.2696, 0, 0.25], ["Al", "2b", 0, 0, 0], ["Sn", "6g", 0.6176, 0, 0.25]], "relaxed_in": "r²SCAN", "starting_structure": "a calculated one from the Open Quantum Materials Database"}, "ground_state": {"method": "r²SCAN", "program": "dft", "energy_above_hull_meV_per_atom": 52, "magnetic_order": "antiferromagnetic", "kind_of_order_is_decided_in_this_method": false}, "notes_on_the_results": {"notes": ["With 2% less and more volume (steps of 0.02 in ln V), and the shape and atoms relaxed, in the same magnetic order, the pressure changes by +1.59 and −1.46 GPa, which is a bulk modulus of 76.4 GPa. Each 1% of volume changes a by 0.31% and c by 0.38%.", "The integral of the spin density's size, which is 0.09 μB per atom, changes by −5.12% when squeezed and by +5.48% when stretched, so d ln m/d ln V is 2.65.", "The remaining notes are on the crystal's structure and ground state.", "The magnetic order is undecided, since the lowest states are too close to rank with confidence. DFT often gives a metal weak moments that the real one lacks, so this one's may not be real."]}, "run_times": {"this_property": ["r²SCAN relaxation in a fixed cell, 7 runs (18 atoms, 288 k-points, spin-polarised): from 1.8 min (2 steps) to 3.7 min (4 steps) on 16 vCPUs (Intel Xeon), summing to 17 min."]}}